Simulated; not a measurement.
{"formula": "Y3Ga3Cr2O12", "space_group": "Ia-3d", "property": "relaxed structure and formation energy", "method": {"name": "r²SCAN+U (U = 1 eV on Cr)", "program": "dft", "known_error": "On oxides and halides with a U in our tests, it missed measured formation enthalpies by 0.03 eV per atom and volumes by 1% on average. Its competing phases and elements may have used any of our builds. Put on one zero, their energies agreed within 0.13 meV per atom in nine of ten, but about one magnetic run in fifty ended in another state."}, "notes": ["A learned potential took the relaxation's first steps, and DFT finished it. No distortion of lower symmetry was looked for, except any that an order of spins or orbitals brings, so the crystal may be unstable against one.", "The hull is built from a list of measured and predicted phases of these elements, in the same method. Most of those were relaxed by a learned potential and then loosely by DFT, which in a few left the potential's cell as it was.", "The energies of the metals with a U, and of O₂, F₂ and Cl₂, each have a shift that is fitted to measured formation enthalpies.", "Our list of phases has no other structure of this formula, so none was compared.", "The relaxed crystal is itself among the listed phases, one from the Materials Project.", "In our tests on oxides, the gap in r²SCAN with a U missed measured ones by 0.5 eV on average, and was about as often too wide as too narrow.", "r²SCAN+U can choose the wrong magnetic order, or give one to a crystal that really has none."], "caution": "Some of these results are doubtful; see the notes after them.", "structure": {"cell": {"a": 12.286}, "sites": [["Y", "24c", 0.125, 0, 0.25], ["Ga", "24d", 0.375, 0, 0.25], ["Cr", "16a", 0, 0, 0], ["O", "96h", 0.0276, 0.056, 0.6505]], "relaxed_in": "r²SCAN+U (U = 1 eV on Cr)", "before_relaxation": {"source": "a calculated one from the Materials Project", "space_group": "Ia-3d", "cell": {"a": 12.45}, "sites": [["Y", "24c", 0.125, 0, 0.25], ["Ga", "24d", 0.375, 0, 0.25], ["Cr", "16a", 0, 0, 0], ["O", "96h", 0.027, 0.0559, 0.6511]]}}, "values": {"formation_energy_eV_per_atom": -2.967, "energy_above_hull_meV_per_atom": 0, "band_gap_eV": 3.5, "gap_is_direct": false, "least_direct_gap_eV": 3.54, "density_g_per_cm3": 5.53, "volume_Å3_per_atom": 11.59, "magnetic_order": "antiferromagnetic", "kind_of_order_is_decided_in_this_method": false, "net_moment_μB_per_formula_unit": 0.0, "dimensions_of_bonding": 3, "is_polar": false, "nearest_neighbours_Å": {"Ga–O": 1.84, "Cr–O": 2.0, "Y–O": 2.34}, "neighbours": {"Y": "8 O (4 at 2.34 and 4 at 2.43 Å)", "Ga": "4 O at 1.84 Å [GaO₄ tetrahedron, angles 99 to 115°]", "Cr": "6 O at 2.00 Å [CrO₆ octahedron, angles 84 to 96°]", "O": "1 Ga at 1.84 Å, 1 Cr at 2.00 Å (Ga–O–Cr 126°) and 2 Y at 2.34 and 2.43 Å"}, "shortest_distances_of_other_pairs_Å": {"Y–Ga": 3.07, "Y–Cr": 3.43, "Ga–Cr": 3.43, "Y–Y": 3.76, "Ga–Ga": 3.76}, "lowest_mixture_of_other_formulas": [{"formula": "Y3Ga5O12", "space_group": "Ia-3d", "share_of_atoms": 0.6, "formation_energy_eV_per_atom": -2.909, "structure_is_from": "the Materials Project"}, {"formula": "YCrO3", "space_group": "Pnma", "share_of_atoms": 0.3, "formation_energy_eV_per_atom": -3.226, "structure_is_from": "the Materials Project"}, {"formula": "Cr2O3", "space_group": "R-3c", "share_of_atoms": 0.1, "formation_energy_eV_per_atom": -2.375, "structure_is_from": "the Materials Project"}], "energy_above_that_mixture_meV_per_atom": -16}, "notes_on_the_results": {"notes": ["The lowest orders that were compared lie within 1 meV per magnetic atom of each other, so in this method the crystal would order only below about 10 K, if at all, unless other pairs of spins couple more strongly.", "Through its 8 O, Y shares edges with 4 Y, 2 Ga and 4 Cr, and corners with 4 Ga. Through its 4 O, Ga shares edges with 2 Y, and corners with 4 Y and 4 Cr. Through its 6 O, Cr shares edges with 6 Y, and corners with 6 Ga.", "The formation energy is relative to hcp Y (ferromagnetic in r²SCAN, unlike the real metal; the moments lower that metal by about 40 meV per Y atom), α-Ga, Cr's fitted energy and O₂'s fitted energy.", "The magnetic order is undecided, since the lowest states are too close to rank with confidence.", "Occupations of the d shells' natural orbitals, out of 1 for each spin, with U = 1 eV on Cr: Cr, majority 0.99 × 2, 0.98, 0.30 × 2 and minority 0.23 × 2, 0.08 × 3.", "The band gap is indirect, from H to Γ. The least direct gap lies at Γ."]}, "run_times": {"relaxation_and_ground_state": ["The learned potential PET-OMat, first guess at the structure, which DFT may not use (80 atoms): 11 s on 4 vCPUs (AMD EPYC).", "r²SCAN+U single point, 20 runs (spin-polarised): from 18 s (80 atoms, 3×3×3 k-mesh) to 2.2 min (160 atoms, 2×2×2 k-mesh, light settings) on 16 vCPUs, summing to 16 min.", "r²SCAN+U relaxation (80 atoms, 3×3×3 k-mesh, spin-polarised, 5 steps): 44 s on 16 vCPUs (Intel Xeon).", "r²SCAN+U single point (80 atoms, 3×3×3 k-mesh, light settings): 33 s on 16 vCPUs (Intel Xeon).", "r²SCAN+U single point with band energies, 2 runs (80 atoms, 4×4×4 k-mesh, spin-polarised): 55 s (bands at 8 k-points) and 64 s (bands at 4 k-points) on 16 vCPUs (Intel Xeon).", "Together these used 5.1 vCPU-hours."]}}